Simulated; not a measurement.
{"formula": "ScZrPdCu", "space_group": "F-43m", "property": "optical response and colour of a metal", "method": {"name": "r²SCAN", "program": "dft", "known_error": "In our tests on 21 metals, its reflectance near 633 nm missed the measured one by 4 percentage points in the median, but by 19 to 28 in copper, TiN and AuAl₂, and in an earlier test by 38 in VN."}, "notes": ["The spectrum is that of independent particles, without local fields or spin–orbit coupling. The free electrons' damping isn't calculated, but taken as 0.1 eV. The transitions between bands are smeared by 0.1 eV, and their lifetimes, which would smooth peaks and dips, are left out.", "A reflectance is a flat surface's at normal incidence, and the colour is that of its mirror reflection in daylight. They and ε are means over polarisations. The film is free-standing and has that mean ε, and the sunlight is AM1.5G. The sphere is far smaller than the wavelength, and a value for a range is a mean over photon energy. The dip is the lowest clear local minimum from 390 to 750 nm, and its place is only rough.", "r²SCAN puts the filled d bands of Cu too high, so any transitions from them begin too low, in a true metal by some tenths of an eV.", "The lowest plasmon is taken as the first energy at which ε₁ rises through zero with an ε₂ under 2, or under 5 if that zero is sharp. The strongest peak of energy loss can lie far higher. Over 8 eV ε₁ often grazes zero, so the plasmon can be many eV wide, and another zero could have counted. Its energy hasn't been tested against measurement."], "structure": {"cell": {"a": 6.577}, "sites": [["Sc", "4a", 0, 0, 0], ["Zr", "4b", 0.5, 0.5, 0.5], ["Pd", "4c", 0.25, 0.25, 0.25], ["Cu", "4d", 0.75, 0.75, 0.75]], "relaxed_in": "r²SCAN", "starting_structure": "a calculated one from the Open Quantum Materials Database"}, "values": {"unscreened_plasma_energy_of_free_electrons_eV": 3.96, "lowest_plasmon_eV": 12.83, "interband_onset_eV": null, "reflectance_percent": {"450 nm": 31, "550 nm": 40, "633 nm": 53, "650 nm": 56}, "permittivity_at_633_nm": {"ε1": -4.4, "ε2": 7.9}, "dip_in_reflectance": {"wavelength_nm": 430, "reflectance_percent": 30}, "interband_ε2": {"0.5 eV": 100, "0.75 eV": 48, "1 eV": 22, "1.25 eV": 14, "1.5 eV": 12, "2 eV": 7.4, "3 eV": 7.4, "5 eV": 9.2}, "plasmonic_quality_−ε1/ε2_at_633_nm": 0.55, "colour_CIELAB": {"L*": 70, "a*": 7, "b*": 13, "C*": 14}, "sunlight_absorbed_by_an_opaque_piece_percent": 41, "daylight_through_a_10_nm_film_percent": 49, "absorption_of_a_small_sphere_in_water_um2_per_um3": {"400 to 700 nm": 25, "700 to 1350 nm": 7.1}, "mean_interband_ε2_from_800_to_2500_nm": 32}, "ground_state": {"method": "r²SCAN", "program": "dft", "energy_above_hull_meV_per_atom": 85, "magnetic_order": "none"}, "notes_on_the_results": {"notes": ["The mean ε₁ first rises through zero at 2.36 eV, but with an ε₂ of 7.0 that is too damped to count as a plasmon. The lowest zero that is sharp, or has little loss, is the plasmon at 12.83 eV.", "Up to 8 eV, the mean ε₂ of the transitions between bands has a local peak of 13 at 4.2 eV. It is already over 1 at 0.3 eV, the lowest energy that is looked at, so no onset is given. A clear window, in which it stays under 1 just above the plasmon, is looked for only where the plasmon lies under 5 eV.", "Between 0.5 and 5 eV, a small sphere of it in water absorbs with its most prominent peak at 2.05 eV, where its cross-section for each volume is 29 μm² per μm³ and ε is −2.7 + 7.5i. By 5 eV that cross-section has risen further, to 45. The sphere's plasmon needs ε₁ near −3.5 and a small ε₂."]}, "run_times": {"this_property": ["r²SCAN single point with independent-particle optics (4 atoms, 1,024 k-points, 69 bands, k·p interpolation between the k-points): 32 s on 4 vCPUs (Intel Xeon)."]}}